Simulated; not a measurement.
{"formula": "La5Ir2Au", "space_group": "I4/mcm", "property": "orbital make-up of the electronic states", "method": {"name": "r²SCAN, with Löwdin's projections of the states", "program": "our DFT code", "known_error": "In our tests on 61 crystals, our DFT code and VASP agreed within 0.05 eV on a centre and 1 point on a share nine times in ten, but another choice of orbitals often changes a share by 10 to 60% of itself, and typically moves a centre by 0.1 eV, or by 0.3 for an early metal's d and 0.7 for a metal's p."}, "notes": ["Our DFT code projects the states on free atoms' orbitals, made orthogonal by Löwdin's method, and our own script averages over energy, so counts and shares are approximate.", "A shell's centre is the mean energy of the middle 80% of its filled states, over all its element's atoms, and its marks are the means around their 10% and 90% points. Its count includes its share of the bonds, so a formally empty shell has one too.", "Energies are from the Fermi level, and states are counted down to −12 eV, or −17 for La 5d. A shell may have gaps between its marks, so its centre is a mean and needn't be a level. Weight in a distant band can pull a mark far out, and the centre too.", "Densities of states are of both spins, and are converged to about 5%, except beside narrow peaks and in dips. Those at the Fermi level are averaged over about 0.1 eV, so beside a steep edge they take in its tail.", "The rest of the states lies in shells that aren't named, such as most elements' outer s, or in no orbital, as between the atoms. Most metals' empty p shells aren't projected on, so their neighbours' counts and shares take in part of that weight.", "The d shell of La is wide enough to take in part of the neighbours' states, so its weight in the filled states and at the Fermi level can be too high.", "The f shell of La is empty in the free atom, so its count is mixed in from other states, and its weight in the filled states and at the Fermi level depends much on the projection.", "These states are calculated without spin–orbit coupling, which would split Au 5d and Ir 5d."], "caution": "The crystal's structure or ground state is in some doubt; see the notes after the results.", "structure": {"cell": {"a": 8.005, "c": 14.042}, "sites": [["La", "4c", 0, 0, 0], ["La", "16l", 0.1643, 0.6643, 0.1342], ["Ir", "8h", 0.3637, 0.8637, 0], ["Au", "4a", 0, 0, 0.25]], "relaxed_in": "r²SCAN", "starting_structure": "a calculated one from the Alexandria database"}, "values": {"filled_shells": {"La 5d": {"electrons_per_atom": 2.2, "centre_eV": -2.06, "lower_mark_eV": -4.4, "upper_mark_eV": -0.2}, "La 4f": {"electrons_per_atom": 0.2, "centre_eV": -1.91, "lower_mark_eV": -3.8, "upper_mark_eV": -0.2}, "Ir 5d": {"electrons_per_atom": 7.9, "centre_eV": -2.73, "lower_mark_eV": -3.5, "upper_mark_eV": -1.9}, "Au 5d": {"electrons_per_atom": 9.6, "centre_eV": -4.68, "lower_mark_eV": -4.8, "upper_mark_eV": -4.4}}, "states_at_the_fermi_level_per_eV_per_atom": 1.13, "mean_states_per_eV_per_atom_in_ranges_from_the_fermi_level": {"−1.5 to 0 eV": 0.66, "−0.3 to 0 eV": 0.97, "0 to 0.3 eV": 1.03, "0 to 1.5 eV": 1.31}, "shares_at_the_fermi_level_percent": {"La 5d": 69, "La 4f": 7, "Ir 5d": 6, "Au 5d": 1, "the rest": 18}, "states_at_the_fermi_level_per_eV_per_atom_of_its_element": {"La 5d": 1.25, "La 4f": 0.13, "Ir 5d": 0.26, "Au 5d": 0.072}}, "ground_state": {"method": "r²SCAN", "program": "our DFT code", "energy_above_hull_meV_per_atom": 19, "magnetic_order": "ferromagnetic", "kind_of_order_is_decided_in_this_method": false}, "notes_on_the_results": {"notes": ["Within 1.5 eV of the Fermi level the density of states, per eV and atom and averaged over about 0.1 eV, is highest (1.88) at +1.40 eV. Within 1.5 eV of the Fermi level it is lowest (0.19) at the lower end of that range.", "The remaining notes are on the crystal's structure and ground state.", "The magnetic order is undecided, since a rougher run with opposed spins, which are slight within the atomic spheres, ended near or below parallel spins and wasn't followed up. DFT often gives a metal weak moments that the real one lacks, so this one's may not be real."]}, "run_times": {"this_property": ["Our DFT code, r²SCAN single point with density of states (16 atoms, 5×5×5 k-mesh, 10×10×10 k-mesh for the density of states, spin-polarised): 2.2 min on 16 vCPUs (AMD EPYC)."]}}